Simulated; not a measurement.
{"formula": "LaAgTeSe", "space_group": "P2_1/c", "property": "electric field gradients and quadrupole couplings", "method": {"name": "r²SCAN+rVV10", "program": "dft", "known_error": "In our tests on 74 crystals, 83 quadrupole couplings of various elements lay typically 10% from the measured ones, and within 25% four times in five, though small ones can be far off."}, "notes": ["The gradients are for atoms at rest. Vzz is the tensor's principal value of largest size. A coupling is the size of eQVzz/h, for the isotope's tabulated quadrupole moment Q (Stone, IAEA, INDC(NDS)-0833, 2021).", "Spin–orbit coupling is left out, which can move the gradients at and beside Te. In our tests it moved some heavy elements' by next to nothing, and Bi's in Bi₂Se₃ by over half.", "The remaining notes are on the crystal's structure and ground state.", "r²SCAN+rVV10 puts Cu's and Ag's filled d levels too high, so such a compound's gap is typically 0.6 to 1.1 eV too narrow, and can close.", "With spin–orbit coupling a gap in r²SCAN+rVV10 is usually too narrow, so it needn't be nearer the real one than the gap without."], "structure": {"cell": {"a": 6.791, "b": 7.99, "c": 7.862, "beta": 95.3}, "sites": [["Ag", "4e", 0.0506, 0.1728, 0.0324], ["La", "4e", 0.3396, 0.5331, 0.2164], ["Te", "4e", 0.1354, 0.5909, 0.7872], ["Se", "4e", 0.4269, 0.2273, 0.9965]], "relaxed_in": "r²SCAN+rVV10", "starting_structure": "a guess, made by putting other elements into another crystal's structure, and relaxing or resizing it with learned potentials"}, "values": {"sites": {"Ag": {"Vzz_1e21_V_per_m2": 3.75, "asymmetry": 0.66}, "La": {"Vzz_1e21_V_per_m2": -6.51, "asymmetry": 0.76, "Vzz_axis": "at 59° to its shortest bond (to Se)", "isotope": "139La", "quadrupole_coupling_size_MHz": 32.4, "highest_NQR_line_MHz": 6.51}, "Te": {"Vzz_1e21_V_per_m2": 20.3, "asymmetry": 0.72}, "Se": {"Vzz_1e21_V_per_m2": 7.35, "asymmetry": 0.53}}}, "ground_state": {"method": "r²SCAN+rVV10", "program": "dft", "energy_above_hull_meV_per_atom": 0, "magnetic_order": "none"}, "run_times": {"this_property": ["r²SCAN+rVV10 single point with electric field gradients (16 atoms, 90 k-points): 20 s on 16 vCPUs (AMD EPYC)."]}}